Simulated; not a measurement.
{"formula": "ScTaB4", "space_group": "Immm", "property": "electric field gradients and quadrupole couplings", "method": {"name": "r²SCAN", "program": "dft", "known_error": "In our tests on 74 crystals, 83 quadrupole couplings of various elements lay typically 10% from the measured ones, and within 25% four times in five, though small ones can be far off."}, "notes": ["The gradients are for atoms at rest. Vzz is the tensor's principal value of largest size. A coupling is the size of eQVzz/h, for the isotope's tabulated quadrupole moment Q (Stone, IAEA, INDC(NDS)-0833, 2021).", "Spin–orbit coupling is left out, which can move the gradients at and beside Ta. In our tests it moved some heavy elements' by next to nothing, and Bi's in Bi₂Se₃ by over half."], "caution": "Some of these results are doubtful; see the notes after them.", "structure": {"cell": {"a": 3.092, "b": 5.355, "c": 6.784}, "sites": [["Sc", "2a", 0, 0, 0], ["Ta", "2c", 0.5, 0.5, 0], ["B", "8l", 0, 0.3345, 0.2513]], "relaxed_in": "r²SCAN", "starting_structure": "a calculated one, made by putting other elements into a structure from the Materials Project or the Crystallography Open Database and relaxing it with the learned potential PET-OMat"}, "values": {"sites": {"Sc": {"Vzz_1e21_V_per_m2": 1.94, "asymmetry": 0.22, "isotope": "45Sc", "quadrupole_coupling_size_MHz": 10.3, "highest_NQR_line_MHz": 2.2}, "Ta": {"Vzz_1e21_V_per_m2": 9.61, "asymmetry": 0.35, "isotope": "181Ta", "quadrupole_coupling_size_MHz": 736, "highest_NQR_line_MHz": 156}, "B": {"Vzz_1e21_V_per_m2": 0.3, "asymmetry": 0.73, "Vzz_axis": "at 68° to its shortest bond (to B)", "isotope": "11B", "quadrupole_coupling_size_MHz": 0.29, "highest_NQR_line_MHz": 0.157}}}, "ground_state": {"method": "r²SCAN", "program": "dft", "energy_above_hull_meV_per_atom": 0, "magnetic_order": "none"}, "notes_on_the_results": {"notes": ["By Löwdin's projections, B's p orbital along the axis of Vzz holds 0.91 electrons, and the two across it 0.87 each on average. These counts move charge from anions to cations, so they compare only between sites with like neighbours, and to about 0.03 electron. In our tests an imbalance of under 0.2 electron followed the gradient poorly.", "At Sc and Ta, a coarser mesh of k-points may change the gradient by up to a quarter, or by 0.04 × 10²¹ V/m² where it is small."]}, "run_times": {"this_property": ["r²SCAN single point with electric field gradients (6 atoms, 6,912 k-points): 12 s on 16 vCPUs (AMD EPYC).", "r²SCAN single point with electric field gradients (6 atoms, 3,600 k-points): 13 s on 4 vCPUs (AMD EPYC).", "r²SCAN single point (6 atoms, 1,728 k-points): 14 s on 4 vCPUs (AMD EPYC).", "Together these used 5.0 vCPU-minutes."]}}